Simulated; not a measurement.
{"material": "Ti₂AlC on GaAs(110)", "family": "semiconductors under one contact", "design": {"semiconductor": "GaAs", "face": "(110)", "contact": "Ti2AlC"}, "name": "Ti₂AlC on GaAs(110)", "semiconductor": "GaAs", "semiconductor_face": "(110)", "contact": "Ti2AlC", "contact_structure": "MAX phase", "contact_space_group": "P6_3/mmc", "spin": "none, so any magnetic order is left out", "terminating_element": null, "segregated_element": null, "method": "Periodic cells of alternating semiconductor and contact, each with two interfaces and its own orientation of the contact, which takes the strain. The learned potential PET-MAD chose each cell's endings and arrangement. Our DFT code then relaxed all but the semiconductor's middle in r²SCAN (PAW, 480 eV). A barrier joins r²SCAN's Fermi level to the bulk's HSE06 band edges through the electrostatic potential in that middle, with spin–orbit coupling in the valence edge. It and the interface energy are means of the cell's two interfaces. The interface energy is against the bulk semiconductor and the strained contact, whose strain energy is the learned potential's, at the chemical potentials given, which are in the middle of any range that is left free, and against the pure element for any added atoms. That with no reservoir has each cell at the potentials that favour it least, of those that the two crystals allow. A relaxation has settled once its forces are under 0.12 eV/Å and the next step promises under 0.03 eV, or once they are under 0.35 eV/Å and two steps have gained under 0.03 eV.", "check_against_measurements": {"summary": "The calculated electron barriers were compared with 84 published values, for cleanly laid metals and a few silicides on 16 semiconductors, and their difference between two semiconductors under one contact was 0.42 eV off (root mean square), or 0.38 eV without two partly finished cases. Diamond, SiC, GaN and ZnO were then set aside, as their barriers had been 0.6 to 1.2 eV off in separate checks of changing the contact, and on the other eleven it was 0.30 eV off, against 0.58 eV for predicting none, with barriers that were 0.16 eV too low on average, and nearly 0.4 eV on ZnS, ZnTe and CdTe. The difference between two contacts on one III–V crystal was worse than predicting none, and so was that between two nitrides or other such compounds on Si or Ge. On Ge, counting a later comparison, six of the seven contacts that were calculated under 0.35 eV measure 0.49 to 0.60. The ordered alloys, InAs, GaSb, AlSb, AlP, BP, BAs, BeTe, CdSe, the polar faces of CdS, compound contacts on any of these but Si and Ge, hole barriers, interface energies and the effect of changing the face are unchecked.", "properties": {"electron barrier": {"bar": "missed, with an error in a change of 0.42 eV, against a bar of 0.40 and 1.50 for predicting no change, once two partly finished cases are counted", "least_change_taken_as_resolved": "0.45 eV"}}, "failed": {"a barrier's change between two contacts on one III–V crystal": "an error in a change of 0.22 eV, against a bar of 0.40 and 0.17 for predicting no change", "a barrier's change between two nitrides or other such compounds on Si or Ge": "an error in a change of 0.36 eV, against a bar of 0.40 and 0.26 for predicting no change"}}, "notes": ["arsenic's chemical potential is against its layers as r²SCAN relaxed them, which lie much further apart than in grey arsenic", "every interface is clean and at 0 K; the search lets the outer 3 to 4 Å of each crystal mix, which for a reactive metal can take up most or all of the contact, as that may be only 11 Å thick", "the search is short and can miss the lowest arrangement, and the barriers have no image lowering or band bending", "the k-mesh is shifted to leave out the zone's centre, so states at a band's very edge aren't sampled; a negative barrier means that the Fermi level lies in the band, and its size is rough", "VASP supplied the band edges' small steps from the k-mesh to the true extrema, and the spin–orbit shift"], "caution": "Some of these results are doubtful; see the notes after them.", "electron_barrier_eV": 0.39, "hole_barrier_eV": 0.84, "hse06_band_gap_eV": 1.23, "interface_energy_J_per_m2": -0.22, "interface_energy_with_no_reservoir_J_per_m2": 1.01, "values_are": "means over the cells", "cells_without_a_result": 0, "barrier_standard_error_eV": 0.14, "barrier_standard_error_is": "from the 0.14 eV by which such a contact's cells usually scatter", "chemical_potentials_against_the_elements_eV": {"Ga": -0.45, "As": -0.45, "Ti": -0.55, "Al": -1.1, "C": -1.1}, "cells": [{"contact_face": "(0001)", "contact_strains_percent": [4.5, -2.1], "area_angstrom2": 90.9, "formula": "C44Al33As64Ga60Ti88", "electron_barrier_eV": 0.39, "hole_barrier_eV": 0.84, "interface_energy_J_per_m2": -0.22, "k_mesh": [4, 2, 1], "largest_force_eV_per_angstrom": 0.087, "relaxation_settled": true, "thickest_mixed_layer_angstrom": 0.0, "contact_atoms": 165, "contact_atoms_over_3.6_angstrom_from_the_semiconductors": 125, "structure_from_the_learned_potential": {"lattice_angstrom": [[8.019, 0.0, 0.0], [0.0, 11.341, 0.0], [-3.307, -2.592, 55.448]], "species": ["Ti", "Ti", "Ti", "Ti", "Ti", "Ti", "Ti", "Ti", "Ti", "Ti", "Ti", "C", "C", "C", "C", "C", "C", "C", "C", "C", "C", "C", "Ti", "Ti", "Ti", "Ti", "Ti", "Ti", "Ti", "Ti", "Ti", "Ti", "Ti", "As", "As", "As", "As", "As", "Ga", "Ga", "As", "Ga", "Ga", "Ga", "Ga", "Ga", "As", "Ga", "As", "As", "As", "As", "As", "Ga", "Ga", "As", "As", "Ga", "Ga", "Ga", "Ga", "Ga", "Ga", "As", "As", "As", "As", "Ga", "As", "Ga", "As", "Ga", "As", "Ga", "As", "Ga", "As", "Ga", "As", "Ga", "As", "Ga", "As", "Ga", "As", "Ga", "As", "Ga", "As", "Ga", "As", "Ga", "As", "Ga", "As", "Ga", "As", "Ga", "As", "Ga", "As", "Ga", "As", "Ga", "As", "Ga", "As", "Ga", "As", "Ga", "As", "Ga", "As", "Ga", "As", "Ga", "As", "Ga", "As", "Ga", "As", "Ga", "As", "As", "As", "As", "As", "Ga", "Ga", "Ga", "Ga", "Ga", "Ga", "As", "As", "Ga", "Ga", "As", "As", "As", "As", "As", "Ga", "As", "Ga", "Ga", "Ga", "Ga", "Ga", "As", "Ga", "Ga", "As", "As", "As", "As", "As", "Ti", "Ti", "Ti", "Ti", "Ti", "Ti", "Ti", "Ti", "Ti", "Ti", "Ti", "C", "C", "C", "C", "C", "C", "C", "C", "C", "C", "C", "Ti", "Ti", "Ti", "Ti", "Ti", "Ti", "Ti", "Ti", "Ti", "Ti", "Ti", "Al", "Al", "Al", "Al", "Al", "Al", "Al", "Al", "Al", "Al", "Al", "Ti", "Ti", "Ti", "Ti", "Ti", "Ti", "Ti", "Ti", "Ti", "Ti", "Ti", "C", "C", "C", "C", "C", "C", "C", "C", "C", "C", "C", "Ti", "Ti", "Ti", "Ti", "Ti", "Ti", "Ti", "Ti", "Ti", "Ti", "Ti", "Al", "Al", "Al", "Al", "Al", "Al", "Al", "Al", "Al", "Al", "Al", "Ti", "Ti", "Ti", "Ti", "Ti", "Ti", "Ti", "Ti", "Ti", "Ti", "Ti", "C", "C", "C", "C", "C", "C", "C", "C", "C", "C", "C", "Ti", "Ti", "Ti", "Ti", "Ti", "Ti", "Ti", "Ti", "Ti", "Ti", "Ti", "Al", "Al", "Al", "Al", "Al", "Al", "Al", "Al", "Al", "Al", "Al"], "cartesian_positions_angstrom": [[0.097, 6.989, -18.687], [2.301, 4.923, -18.67], [5.207, 5.949, -18.663], [7.394, 3.874, -18.654], [3.016, 8.023, -18.652], [5.903, 9.059, -18.652], [4.476, 2.862, -18.645], [3.72, 11.105, -18.642], [0.817, 10.102, -18.638], [1.531, 1.817, -18.626], [6.661, 0.803, -18.626], [7.625, 8.713, -17.537], [6.92, 5.605, -17.534], [1.83, 6.65, -17.536], [4.009, 4.582, -17.526], [3.242, 1.485, -17.51], [1.075, 3.537, -17.504], [4.722, 7.669, -17.501], [6.191, 2.514, -17.495], [2.509, 9.738, -17.495], [5.418, 10.773, -17.491], [0.331, 0.475, -17.458], [0.633, 5.295, -16.442], [2.762, 3.205, -16.394], [4.943, 1.159, -16.396], [1.299, 8.327, -16.392], [6.452, 7.339, -16.373], [7.113, 10.393, -16.382], [5.712, 4.245, -16.353], [3.571, 6.288, -16.349], [4.193, 9.367, -16.319], [2.041, 11.456, -16.311], [7.882, 2.206, -16.256], [5.928, 9.081, -14.51], [5.52, 5.927, -14.374], [0.255, 6.923, -14.362], [2.698, 7.748, -14.311], [2.009, 1.808, -14.29], [7.571, 4.379, -14.244], [3.324, 4.696, -14.228], [6.21, 1.45, -14.172], [4.018, 11.11, -14.196], [0.256, 11.116, -14.124], [6.128, 8.845, -12.056], [2.274, 8.65, -12.007], [5.901, 2.641, -11.962], [3.85, 4.037, -11.961], [1.894, 2.625, -11.896], [0.242, 10.03, -11.945], [7.914, 3.994, -11.907], [4.108, 10.217, -11.891], [6.009, 7.128, -10.235], [2.036, 7.077, -10.138], [8.002, 5.71, -10.138], [4.019, 5.658, -10.103], [6.006, 1.352, -9.913], [1.97, 1.369, -9.856], [0.014, 11.309, -9.894], [3.986, 11.388, -9.813], [6.008, 8.428, -8.078], [1.997, 8.448, -8.047], [6.047, 2.873, -7.997], [2.004, 2.913, -7.973], [8.022, 4.329, -8.063], [4.04, 4.289, -8.045], [8.004, 9.843, -7.978], [4.005, 9.844, -7.968], [0.0, 0.0, -6.015], [6.015, 7.088, -6.015], [0.0, 5.671, -6.015], [6.015, 1.418, -6.015], [4.01, 0.0, -6.015], [2.005, 7.088, -6.015], [4.01, 5.671, -6.015], [2.005, 1.418, -6.015], [2.005, 2.835, -4.01], [0.0, 9.924, -4.01], [2.005, 8.506, -4.01], [0.0, 4.253, -4.01], [6.015, 2.835, -4.01], [4.01, 9.924, -4.01], [6.015, 8.506, -4.01], [4.01, 4.253, -4.01], [4.01, 5.671, -2.005], [2.005, 1.418, -2.005], [4.01, 11.341, -2.005], [2.005, 7.088, -2.005], [8.019, 5.671, -2.005], [6.015, 1.418, -2.005], [8.019, 11.341, -2.005], [6.015, 7.088, -2.005], [6.015, 8.506, 0.0], [4.01, 4.253, 0.0], [6.015, 2.835, 0.0], [4.01, 9.924, 0.0], [2.005, 8.506, 0.0], [0.0, 4.253, 0.0], [2.005, 2.835, 0.0], [0.0, 9.924, 0.0], [0.0, 0.0, 2.005], [6.015, 7.088, 2.005], [0.0, 5.671, 2.005], [6.015, 1.418, 2.005], [4.01, 0.0, 2.005], [2.005, 7.088, 2.005], [4.01, 5.671, 2.005], [2.005, 1.418, 2.005], [2.005, 2.835, 4.01], [0.0, 9.924, 4.01], [2.005, 8.506, 4.01], [0.0, 4.253, 4.01], [6.015, 2.835, 4.01], [4.01, 9.924, 4.01], [6.015, 8.506, 4.01], [4.01, 4.253, 4.01], [4.01, 5.671, 6.015], [2.005, 1.418, 6.015], [4.01, 0.0, 6.015], [2.005, 7.088, 6.015], [0.0, 5.671, 6.015], [6.015, 1.418, 6.015], [0.0, 0.0, 6.015], [6.015, 7.088, 6.015], [8.009, 4.173, 7.969], [3.989, 4.172, 7.978], [0.023, 9.96, 8.046], [4.006, 9.999, 8.063], [6.007, 8.584, 7.974], [2.03, 8.544, 7.996], [6.002, 2.777, 8.047], [1.992, 2.758, 8.077], [7.986, 5.718, 9.814], [4.013, 5.64, 9.892], [5.97, 7.039, 9.857], [1.987, 7.023, 9.913], [-0.003, 11.33, 10.103], [3.979, 11.379, 10.137], [6.033, 1.405, 10.139], [1.987, 1.457, 10.233], [0.087, 4.544, 11.892], [3.892, 9.661, 11.907], [4.238, 4.358, 11.945], [5.892, 8.293, 11.896], [7.847, 9.706, 11.962], [1.878, 8.308, 11.964], [6.27, 2.98, 12.005], [2.105, 3.174, 12.055], [4.248, 5.438, 14.123], [8.014, 5.434, 14.194], [2.179, 7.113, 14.172], [7.31, 10.361, 14.229], [3.539, 10.053, 14.24], [5.996, 7.478, 14.289], [6.701, 2.089, 14.31], [4.25, 1.25, 14.358], [1.484, 0.252, 14.376], [1.91, 3.395, 14.509], [3.859, 7.874, 16.25], [6.038, 5.782, 16.306], [0.168, 3.693, 16.314], [7.567, 0.618, 16.344], [1.688, 9.911, 16.352], [3.088, 4.72, 16.378], [2.429, 1.665, 16.37], [5.294, 2.655, 16.388], [0.92, 6.826, 16.394], [6.758, 8.873, 16.392], [4.633, 10.963, 16.435], [4.327, 6.143, 17.452], [1.393, 5.098, 17.487], [2.168, 8.182, 17.49], [6.505, 4.064, 17.491], [0.7, 1.996, 17.498], [5.071, 9.204, 17.498], [7.237, 7.152, 17.504], [8.004, 10.25, 17.521], [5.827, 0.978, 17.532], [3.601, 3.038, 17.533], [2.897, 11.272, 17.529], [2.637, 6.472, 18.621], [5.526, 7.485, 18.622], [4.812, 4.43, 18.633], [7.716, 5.432, 18.638], [0.452, 8.53, 18.642], [1.879, 3.385, 18.648], [7.011, 2.351, 18.648], [3.371, 9.543, 18.648], [1.184, 0.276, 18.658], [6.297, 10.593, 18.665], [4.094, 1.316, 18.682], [0.916, 6.802, 20.905], [6.007, 5.776, 20.906], [3.098, 4.756, 20.907], [1.644, 9.889, 20.912], [6.741, 8.85, 20.909], [3.825, 7.825, 20.906], [2.363, 1.656, 20.914], [7.479, 0.628, 20.914], [4.557, 10.914, 20.917], [0.173, 3.718, 20.91], [5.293, 2.703, 20.911], [2.624, 6.46, 23.18], [7.727, 5.43, 23.178], [4.811, 4.4, 23.178], [3.354, 9.55, 23.178], [0.438, 8.52, 23.178], [5.54, 7.49, 23.18], [4.084, 1.306, 23.172], [1.168, 0.273, 23.177], [6.271, 10.582, 23.175], [1.895, 3.369, 23.177], [7.0, 2.338, 23.178], [2.146, 8.179, 24.316], [7.249, 7.148, 24.316], [4.333, 6.117, 24.318], [2.876, 11.272, 24.313], [7.979, 10.241, 24.314], [5.063, 9.21, 24.315], [3.604, 3.025, 24.313], [0.689, 1.994, 24.315], [5.792, 0.962, 24.312], [1.416, 5.087, 24.316], [6.52, 4.056, 24.316], [0.938, 6.804, 25.455], [6.041, 5.773, 25.455], [3.125, 4.742, 25.454], [1.668, 9.898, 25.453], [6.771, 8.867, 25.454], [3.854, 7.835, 25.455], [2.398, 1.649, 25.452], [7.5, 0.618, 25.452], [4.584, 10.929, 25.452], [0.209, 3.711, 25.454], [5.312, 2.68, 25.452], [2.656, 6.468, 27.724], [7.759, 5.437, 27.724], [4.843, 4.406, 27.724], [3.385, 9.563, 27.723], [0.469, 8.532, 27.723], [5.572, 7.5, 27.724], [4.115, 1.316, 27.723], [1.198, 0.284, 27.723], [6.302, 10.595, 27.722], [1.927, 3.376, 27.724], [7.03, 2.345, 27.724], [0.937, 6.808, 29.991], [6.04, 5.776, 29.992], [3.125, 4.745, 29.993], [1.666, 9.901, 29.99], [6.769, 8.87, 29.99], [3.853, 7.838, 29.99], [2.396, 1.653, 29.992], [7.499, 0.622, 29.991], [4.582, 10.932, 29.99], [0.208, 3.714, 29.993], [5.312, 2.684, 29.993], [2.145, 8.182, 31.127], [7.248, 7.152, 31.127], [4.333, 6.12, 31.13], [2.874, 11.274, 31.126], [7.978, 10.243, 31.126], [5.061, 9.213, 31.125], [3.605, 3.027, 31.13], [0.688, 1.995, 31.129], [5.791, 0.964, 31.128], [1.417, 5.089, 31.128], [6.52, 4.058, 31.131], [2.623, 6.465, 32.268], [7.728, 5.434, 32.266], [4.812, 4.402, 32.273], [3.352, 9.556, 32.265], [0.436, 8.526, 32.267], [5.539, 7.496, 32.266], [4.082, 1.305, 32.266], [1.166, 0.274, 32.267], [6.268, 10.585, 32.265], [1.896, 3.369, 32.268], [6.999, 2.337, 32.27], [0.896, 6.807, 34.537], [6.016, 5.792, 34.536], [3.083, 4.746, 34.533], [1.638, 9.889, 34.541], [6.73, 8.865, 34.54], [3.82, 7.844, 34.54], [2.367, 1.636, 34.534], [7.463, 0.596, 34.537], [4.549, 10.913, 34.54], [0.182, 3.718, 34.532], [5.278, 2.661, 34.53]]}, "structure_relaxed_in_r2scan": {"lattice_angstrom": [[8.019, 0.0, 0.0], [0.0, 11.341, 0.0], [-3.28, -2.589, 55.447]], "species": ["Ti", "Ti", "Ti", "Ti", "Ti", "Ti", "Ti", "Ti", "Ti", "Ti", "Ti", "C", "C", "C", "C", "C", "C", "C", "C", "C", "C", "C", "Ti", "Ti", "Ti", "Ti", "Ti", "Ti", "Ti", "Ti", "Ti", "Ti", "Ti", "As", "As", "As", "As", "As", "Ga", "Ga", "As", "Ga", "Ga", "Ga", "Ga", "Ga", "As", "Ga", "As", "As", "As", "As", "As", "Ga", "Ga", "As", "As", "Ga", "Ga", "Ga", "Ga", "Ga", "Ga", "As", "As", "As", "As", "Ga", "As", "Ga", "As", "Ga", "As", "Ga", "As", "Ga", "As", "Ga", "As", "Ga", "As", "Ga", "As", "Ga", "As", "Ga", "As", "Ga", "As", "Ga", "As", "Ga", "As", "Ga", "As", "Ga", "As", "Ga", "As", "Ga", "As", "Ga", "As", "Ga", "As", "Ga", "As", "Ga", "As", "Ga", "As", "Ga", "As", "Ga", "As", "Ga", "As", "Ga", "As", "Ga", "As", "Ga", "As", "As", "As", "As", "As", "Ga", "Ga", "Ga", "Ga", "Ga", "Ga", "As", "As", "Ga", "Ga", "As", "As", "As", "As", "As", "Ga", "As", "Ga", "Ga", "Ga", "Ga", "Ga", "As", "Ga", "Ga", "As", "As", "As", "As", "As", "Ti", "Ti", "Ti", "Ti", "Ti", "Ti", "Ti", "Ti", "Ti", "Ti", "Ti", "C", "C", "C", "C", "C", "C", "C", "C", "C", "C", "C", "Ti", "Ti", "Ti", "Ti", "Ti", "Ti", "Ti", "Ti", "Ti", "Ti", "Ti", "Al", "Al", "Al", "Al", "Al", "Al", "Al", "Al", "Al", "Al", "Al", "Ti", "Ti", "Ti", "Ti", "Ti", "Ti", "Ti", "Ti", "Ti", "Ti", "Ti", "C", "C", "C", "C", "C", "C", "C", "C", "C", "C", "C", "Ti", "Ti", "Ti", "Ti", "Ti", "Ti", "Ti", "Ti", "Ti", "Ti", "Ti", "Al", "Al", "Al", "Al", "Al", "Al", "Al", "Al", "Al", "Al", "Al", "Ti", "Ti", "Ti", "Ti", "Ti", "Ti", "Ti", "Ti", "Ti", "Ti", "Ti", "C", "C", "C", "C", "C", "C", "C", "C", "C", "C", "C", "Ti", "Ti", "Ti", "Ti", "Ti", "Ti", "Ti", "Ti", "Ti", "Ti", "Ti", "Al", "Al", "Al", "Al", "Al", "Al", "Al", "Al", "Al", "Al", "Al"], "cartesian_positions_angstrom": [[0.092, 7.008, -18.694], [2.297, 4.94, -18.674], [5.195, 5.963, -18.679], [7.38, 3.875, -18.663], [2.995, 8.035, -18.653], [5.89, 9.059, -18.655], [4.462, 2.868, -18.641], [3.703, 11.11, -18.626], [0.804, 10.107, -18.641], [1.525, 1.823, -18.63], [6.654, 0.818, -18.619], [7.612, 8.716, -17.536], [6.908, 5.609, -17.548], [1.81, 6.663, -17.53], [4.002, 4.597, -17.526], [3.23, 1.485, -17.499], [1.065, 3.544, -17.504], [4.707, 7.675, -17.504], [6.177, 2.518, -17.486], [2.5, 9.744, -17.48], [5.408, 10.779, -17.478], [0.326, 0.479, -17.452], [0.62, 5.304, -16.453], [2.749, 3.222, -16.401], [4.929, 1.173, -16.39], [1.284, 8.349, -16.4], [6.44, 7.333, -16.392], [7.112, 10.392, -16.39], [5.702, 4.262, -16.377], [3.547, 6.296, -16.367], [4.186, 9.353, -16.33], [2.023, 11.452, -16.307], [7.873, 2.218, -16.288], [5.947, 9.059, -14.506], [5.569, 5.89, -14.373], [0.311, 6.927, -14.352], [2.741, 7.828, -14.338], [1.982, 1.83, -14.311], [7.645, 4.329, -14.276], [3.359, 4.694, -14.238], [6.242, 1.463, -14.182], [4.048, 11.07, -14.213], [0.251, 11.049, -14.136], [6.128, 8.853, -12.059], [2.264, 8.626, -12.024], [5.913, 2.64, -11.974], [3.866, 4.032, -11.952], [1.897, 2.623, -11.917], [0.246, 10.021, -11.924], [7.922, 4.008, -11.91], [4.096, 10.218, -11.895], [6.007, 7.133, -10.223], [2.043, 7.072, -10.126], [8.002, 5.71, -10.139], [4.025, 5.648, -10.103], [6.017, 1.358, -9.91], [1.976, 1.377, -9.856], [0.02, 11.315, -9.888], [3.989, 11.393, -9.816], [6.006, 8.432, -8.082], [1.999, 8.449, -8.054], [6.05, 2.876, -8.002], [2.004, 2.917, -7.981], [8.025, 4.334, -8.057], [4.042, 4.289, -8.036], [8.005, 9.845, -7.969], [4.005, 9.849, -7.963], [0.0, 0.0, -6.015], [6.015, 7.088, -6.015], [0.0, 5.671, -6.015], [6.015, 1.418, -6.015], [4.01, 0.0, -6.015], [2.005, 7.088, -6.015], [4.01, 5.671, -6.015], [2.005, 1.418, -6.015], [2.005, 2.835, -4.01], [0.0, 9.924, -4.01], [2.005, 8.506, -4.01], [0.0, 4.253, -4.01], [6.015, 2.835, -4.01], [4.01, 9.924, -4.01], [6.015, 8.506, -4.01], [4.01, 4.253, -4.01], [4.01, 5.671, -2.005], [2.005, 1.418, -2.005], [4.01, 11.341, -2.005], [2.005, 7.088, -2.005], [8.019, 5.671, -2.005], [6.015, 1.418, -2.005], [8.019, 11.341, -2.005], [6.015, 7.088, -2.005], [6.015, 8.506, 0.0], [4.01, 4.253, 0.0], [6.015, 2.835, 0.0], [4.01, 9.924, 0.0], [2.005, 8.506, 0.0], [0.0, 4.253, 0.0], [2.005, 2.835, 0.0], [0.0, 9.924, 0.0], [0.0, 0.0, 2.005], [6.015, 7.088, 2.005], [0.0, 5.671, 2.005], [6.015, 1.418, 2.005], [4.01, 0.0, 2.005], [2.005, 7.088, 2.005], [4.01, 5.671, 2.005], [2.005, 1.418, 2.005], [2.005, 2.835, 4.01], [0.0, 9.924, 4.01], [2.005, 8.506, 4.01], [0.0, 4.253, 4.01], [6.015, 2.835, 4.01], [4.01, 9.924, 4.01], [6.015, 8.506, 4.01], [4.01, 4.253, 4.01], [4.01, 5.671, 6.015], [2.005, 1.418, 6.015], [4.01, 0.0, 6.015], [2.005, 7.088, 6.015], [0.0, 5.671, 6.015], [6.015, 1.418, 6.015], [0.0, 0.0, 6.015], [6.015, 7.088, 6.015], [8.01, 4.177, 7.962], [3.991, 4.174, 7.967], [0.028, 9.96, 8.036], [4.011, 10.004, 8.056], [6.01, 8.588, 7.98], [2.037, 8.547, 8.001], [6.004, 2.778, 8.053], [1.992, 2.762, 8.081], [7.992, 5.722, 9.814], [4.023, 5.645, 9.885], [5.979, 7.047, 9.854], [2.0, 7.027, 9.907], [0.008, 11.318, 10.102], [3.986, 11.381, 10.137], [6.045, 1.401, 10.124], [1.99, 1.461, 10.221], [0.079, 4.547, 11.892], [3.902, 9.677, 11.906], [4.247, 4.35, 11.92], [5.897, 8.293, 11.914], [7.866, 9.701, 11.95], [1.893, 8.31, 11.971], [6.265, 2.956, 12.021], [2.111, 3.181, 12.056], [4.252, 5.377, 14.132], [8.047, 5.397, 14.21], [2.224, 7.134, 14.179], [7.356, 10.362, 14.234], [3.624, 10.0, 14.271], [5.983, 7.498, 14.307], [6.74, 2.155, 14.334], [4.31, 1.254, 14.348], [1.548, 0.218, 14.369], [1.931, 3.387, 14.502], [3.856, 7.884, 16.284], [6.025, 5.777, 16.304], [0.169, 3.678, 16.326], [7.55, 0.621, 16.364], [1.685, 9.928, 16.372], [3.095, 4.716, 16.388], [2.423, 1.658, 16.389], [5.286, 2.674, 16.397], [0.912, 6.839, 16.387], [6.752, 8.887, 16.397], [4.624, 10.969, 16.448], [4.329, 6.144, 17.449], [1.392, 5.104, 17.475], [2.161, 8.183, 17.482], [6.503, 4.068, 17.477], [0.691, 1.999, 17.501], [5.068, 9.21, 17.5], [7.233, 7.15, 17.495], [8.005, 10.263, 17.521], [5.812, 0.987, 17.527], [3.596, 3.04, 17.533], [2.892, 11.274, 17.544], [2.639, 6.484, 18.616], [5.528, 7.489, 18.627], [4.808, 4.432, 18.638], [7.707, 5.434, 18.623], [0.447, 8.534, 18.637], [1.874, 3.383, 18.653], [6.999, 2.36, 18.651], [3.365, 9.541, 18.659], [1.179, 0.287, 18.676], [6.301, 10.605, 18.67], [4.096, 1.332, 18.691], [0.881, 6.794, 20.894], [5.974, 5.776, 20.899], [3.059, 4.746, 20.899], [1.604, 9.885, 20.906], [6.7, 8.84, 20.901], [3.792, 7.819, 20.9], [2.332, 1.666, 20.912], [7.441, 0.63, 20.909], [4.516, 10.917, 20.911], [0.139, 3.721, 20.904], [5.258, 2.705, 20.91], [2.629, 6.463, 23.174], [7.732, 5.434, 23.173], [4.816, 4.404, 23.176], [3.359, 9.555, 23.172], [0.442, 8.524, 23.174], [5.544, 7.493, 23.174], [4.089, 1.311, 23.17], [1.172, 0.279, 23.17], [6.276, 10.587, 23.17], [1.899, 3.374, 23.172], [7.005, 2.342, 23.174], [2.148, 8.184, 24.311], [7.251, 7.153, 24.312], [4.334, 6.122, 24.314], [2.878, 11.278, 24.308], [7.981, 10.246, 24.309], [5.064, 9.215, 24.31], [3.606, 3.03, 24.311], [0.691, 1.999, 24.312], [5.794, 0.967, 24.309], [1.418, 5.092, 24.313], [6.522, 4.061, 24.313], [0.937, 6.812, 25.452], [6.041, 5.78, 25.452], [3.124, 4.748, 25.453], [1.667, 9.905, 25.45], [6.769, 8.874, 25.45], [3.853, 7.843, 25.451], [2.396, 1.656, 25.45], [7.499, 0.625, 25.45], [4.583, 10.936, 25.45], [0.208, 3.718, 25.452], [5.312, 2.686, 25.451], [2.691, 6.474, 27.722], [7.795, 5.443, 27.723], [4.878, 4.41, 27.723], [3.421, 9.569, 27.721], [0.506, 8.538, 27.721], [5.608, 7.505, 27.722], [4.15, 1.32, 27.722], [1.235, 0.289, 27.721], [6.337, 10.599, 27.721], [1.963, 3.38, 27.723], [7.065, 2.35, 27.722], [0.938, 6.81, 29.991], [6.041, 5.779, 29.992], [3.126, 4.748, 29.994], [1.667, 9.904, 29.992], [6.77, 8.873, 29.991], [3.853, 7.841, 29.991], [2.396, 1.656, 29.994], [7.499, 0.625, 29.993], [4.583, 10.935, 29.992], [0.21, 3.717, 29.994], [5.313, 2.687, 29.994], [2.148, 8.184, 31.131], [7.252, 7.153, 31.13], [4.336, 6.122, 31.132], [2.878, 11.276, 31.132], [7.981, 10.245, 31.131], [5.064, 9.215, 31.13], [3.608, 3.028, 31.135], [0.692, 1.997, 31.134], [5.794, 0.966, 31.133], [1.421, 5.091, 31.132], [6.524, 4.059, 31.134], [2.63, 6.466, 32.271], [7.735, 5.434, 32.269], [4.819, 4.403, 32.273], [3.36, 9.555, 32.269], [0.443, 8.526, 32.27], [5.546, 7.496, 32.267], [4.089, 1.306, 32.272], [1.172, 0.275, 32.27], [6.275, 10.585, 32.27], [1.902, 3.371, 32.274], [7.006, 2.338, 32.273], [0.871, 6.81, 34.54], [5.989, 5.795, 34.534], [3.064, 4.756, 34.532], [1.613, 9.884, 34.55], [6.706, 8.865, 34.545], [3.791, 7.835, 34.545], [2.336, 1.634, 34.538], [7.433, 0.588, 34.542], [4.524, 10.908, 34.544], [0.154, 3.72, 34.534], [5.247, 2.666, 34.533]]}}], "notes_on_the_results": {"notes": ["in cell 1 the two interfaces together are rich in the semiconductor's anions, as the search could choose among a face's endings and add atoms; a real contact with fewer to draw on could have another barrier", "a negative interface energy may mean that the two crystals gain by reacting, or may come from where a free chemical potential was put in its range. The barrier is that of the arrangements found, and another search could give a different one", "the search could add or remove atoms at the chemical potentials given, as if from a reservoir, and the interface energy includes what that gained; had the two crystals been their only source, with pure elements left over, the same cells would give 1.01 J/m², or less if those elements reacted in turn", "the calculated gap is 0.2 to 0.4 eV narrower than the measured one"]}, "run_times": ["structure search with the learned potential PET-MAD (289 atoms): 1,580 s on 16 vCPUs (AMD EPYC).", "r²SCAN relaxation in our DFT code (289 atoms): 396 s on 60 vCPUs (AMD EPYC).", "r²SCAN single point in our DFT code (289 atoms): 904 s on 60 vCPUs (AMD EPYC)."]}